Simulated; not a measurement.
{"material": "P6₃/mcm Y₅Si₃(0001) on P-3m1 Ti₂O(0001)", "family": "joints between two conductors", "design": {"substrate": "Ti2O", "film": "Y5Si3", "fit": 1}, "method": "One abrupt interface between two stoichiometric slabs in vacuum, at 0 K, with the film strained to the substrate. Indices are on the axes of each space group's standard setting. Each crystal was relaxed beforehand in r²SCAN+rVV10 in VASP. The learned potential PET-MAD ranked its faces and endings, and with D3 chose the arrangement, and but for magnetic metals and some other magnets set the film's thinning and inner displacements and each slab's far face, which DFT holds as they are. r²SCAN+rVV10 in our DFT code (PAW, 480 eV, dipole correction) relaxed up to 6 Å on each side of the interface, and the same atoms of each slab alone, for up to three pairs of endings. The values are those of the pair with the highest work of separation less the cost of its two cuts, which is the potential's less what the bare slabs gain in DFT.", "check_against_measurements": {"summary": "The works were compared with published values for 30 pairs. The 6 pairs of solid elements, whose values rest on estimated surface energies, were 0.27 J/m² off (root mean square), but the 24 of a metal on a carbide, nitride or boride, mostly measured as liquid drops and then raised by 28% (the median by which the solid metals' calculated surface energies exceed their liquids' measured surface tensions), were 1.3 J/m² too high on average, and their differences hardly beat predicting none (1.15 against 1.26 J/m²). The work functions of 41 faces, nearly all of elements, were 0.31 eV off, and 0.11 eV too low on average. Works between other compounds, and the distance, are unchecked. About a fifth of the library was added after this comparison: most of its magnets, ordered alloys and semimetals, every crystal of over 24 atoms, and those with Pr, Nd or a noble gas.", "properties": {"work of separation": {"bar": "missed, with an error in a change of 1.18 J/m², against a bar of 0.45 and 1.44 for predicting no change", "least_change_taken_as_resolved": "1.45 J/m²"}, "contact potential": {"bar": "missed, with an error in a change of 0.41 eV, against a bar of 0.30 and 0.82 for predicting no change", "least_change_taken_as_resolved": "0.45 eV"}}}, "warnings": ["Nothing tests how far the two crystals would react in time, or whether this interface could be grown. Other faces, endings or oxygen contents can give very different values."], "substrate": {"formula": "Ti2O", "space_group": "P-3m1", "lattice_lengths_A": [2.948, 2.948, 4.814], "face": "(0001)", "cells_in_the_ending": 1, "outer_planes_before_relaxing": "Ti, Ti at 2.2 Å", "on_the_relaxed_bare_face": "each element's outermost atom lies at a depth of 0.0 Å for Ti and 3.5 Å for O", "bare_work_function_eV": 4.71}, "film": {"formula": "Y5Si3", "space_group": "P6_3/mcm", "lattice_lengths_A": [8.437, 8.437, 6.378], "face": "(0001)", "cells_in_the_ending": 1, "outer_planes_before_relaxing": "Y₃Si₃, Y₂ at 1.6 Å", "on_the_relaxed_bare_face": "each element's outermost atom lies at a depth of 0.0 Å for Y and 0.0 Å for Si", "note": "The lattice lengths are the unstrained crystal's, and the bare levels the strained film's.", "bare_work_function_eV": 3.86}, "fit": "1 cell of Y₅Si₃(0001) on 9 of Ti₂O(0001), with [2-1-10] along [11-20], in 67.7 Å² and 113 atoms; the film is strained by +4.8% and +4.8% in the plane and −3.2% along its normal", "values": {"work_of_separation_J_per_m2": 3.09, "shortest_distance_across_A": 2.6, "contact_potential_eV": -0.85}, "standard_errors": {}, "definitions": {"work_of_separation_J_per_m2": "The energy to part the interface into two relaxed slabs, with the film still strained.", "shortest_distance_across_A": "The shortest distance between an atom of the substrate and one of the film.", "contact_potential_eV": "The film's work function less the substrate's, on the bare faces that join."}, "search": ["the learned potential PET-MAD, with D3's dispersion, relaxed 64 placings of 6 pairs of endings, and has a work of separation of 3.33 J/m² for this one", "Ti₂O ends, before relaxing and in one cell of its face, in Ti, Ti at 2.2 Å", "Y₅Si₃ ends, before relaxing and in one cell of its face, in Y₃Si₃, Y₂ at 1.6 Å"], "other_endings": ["in the same DFT with Y₅Si₃ ending in Y, Y₃Si₃ at 1.6 Å (the cut goes through a plane of Y₂, and leaves it partly filled, with Y), which ranks 0.60 J/m² behind: contact potential −2.11 eV and work of separation 2.48 J/m², with a bare work function of 2.60 eV for Y₅Si₃ and Y–Ti nearest across (its joined cell's furthest atom, of Y, moved 0.57 Å)", "in the same DFT with Y₅Si₃ ending in Y₂, Y₃Si₃ at 1.6 Å, which ranks 0.74 J/m² behind: contact potential −2.39 eV and work of separation 2.34 J/m², with a bare work function of 2.32 eV for Y₅Si₃ and Y–Ti nearest across (its joined cell's furthest atom, of Si, moved 0.42 Å)"], "bonding": "shortest distance across 2.60 Å (Si–Ti, the film's atom first); contacts within 1.17 times their covalent radii and 0.7 Å of both atoms' shortest: Si–Ti 13.3 per nm² at 2.60–2.93 Å, Y–Ti 13.3 per nm² at 2.89–3.55 Å", "structure": {"cell_A": [[8.844, 0.0, 0.0], [-4.422, 7.659, 0.0], [0.0, 0.0, 40.32]], "symbols": "O Ti Ti O Ti Ti O Ti Ti O Ti Ti O Ti Ti O Ti Ti O Ti Ti O Ti Ti O Ti Ti O Ti Ti O Ti Ti O Ti Ti O Ti Ti O Ti Ti O Ti Ti O Ti Ti O Ti Ti O Ti Ti O Ti Ti O Ti Ti O Ti Ti O Ti Ti O Ti Ti O Ti Ti O Ti Ti O Ti Ti O Ti Ti Y Y Y Y Y Si Si Si Y Y Y Y Y Si Si Si Y Y Y Y Y Si Si Si Y Y Y Y Y Si Si Si", "substrate_atoms": 81, "positions_from_the_learned_potential_A": [[-0.0, 0.0, 7.43], [-0.0, 1.7, 8.32], [1.47, 0.85, 10.67], [0.0, 0.0, 11.93], [-0.0, 1.7, 13.23], [1.47, 0.85, 15.46], [0.0, 0.05, 16.76], [-0.02, 1.7, 18.2], [1.67, 0.7, 20.29], [-1.48, 2.56, 7.43], [-1.48, 4.26, 8.32], [0.0, 3.4, 10.67], [-1.47, 2.55, 11.93], [-1.47, 4.26, 13.23], [-0.0, 3.4, 15.45], [-1.43, 2.53, 16.74], [-1.47, 4.26, 17.94], [-0.0, 3.75, 20.25], [-2.95, 5.11, 7.43], [-2.95, 6.81, 8.32], [-1.47, 5.96, 10.67], [-2.95, 5.11, 11.93], [-2.95, 6.81, 13.23], [-1.48, 5.95, 15.46], [5.85, 5.08, 16.76], [-2.95, 6.8, 17.98], [-1.71, 5.85, 20.29], [2.95, 0.0, 7.43], [2.95, 1.7, 8.32], [4.42, 0.85, 10.67], [2.95, -0.0, 11.93], [2.95, 1.7, 13.23], [4.42, 0.84, 15.46], [-1.44, 7.62, 16.76], [2.93, 1.69, 17.94], [4.36, 1.25, 20.17], [1.47, 2.56, 7.43], [1.47, 4.26, 8.32], [2.95, 3.4, 10.67], [1.47, 2.55, 11.93], [1.47, 4.26, 13.23], [2.94, 3.4, 15.45], [1.42, 2.53, 16.75], [1.47, 4.25, 17.95], [2.63, 3.22, 20.26], [-0.0, 5.11, 7.43], [-0.0, 6.81, 8.32], [1.47, 5.96, 10.67], [-0.0, 5.11, 11.93], [-0.0, 6.81, 13.23], [1.47, 5.95, 15.45], [0.0, 5.16, 16.75], [0.01, 6.81, 18.2], [1.77, 5.77, 20.26], [5.89, 0.0, 7.43], [5.9, 1.7, 8.32], [7.37, 0.85, 10.67], [5.9, -0.0, 11.93], [5.9, 1.7, 13.23], [7.37, 0.84, 15.46], [1.43, 7.62, 16.74], [5.89, 1.7, 17.93], [7.04, 0.59, 20.18], [4.42, 2.56, 7.43], [4.42, 4.26, 8.32], [5.9, 3.4, 10.67], [4.42, 2.55, 11.93], [4.42, 4.26, 13.23], [5.89, 3.4, 15.46], [4.41, 2.61, 16.75], [4.42, 4.23, 18.2], [6.27, 3.24, 20.17], [2.95, 5.11, 7.43], [2.95, 6.81, 8.32], [4.42, 5.96, 10.67], [2.95, 5.11, 11.93], [2.95, 6.81, 13.23], [4.42, 5.95, 15.46], [2.99, 5.07, 16.75], [2.95, 6.79, 17.95], [4.44, 6.19, 20.29], [1.47, 4.26, 32.89], [-2.95, 6.8, 32.89], [3.67, 1.7, 31.23], [-1.83, 3.62, 31.23], [2.59, 7.43, 31.23], [0.57, 1.69, 31.55], [-0.28, 6.31, 31.55], [4.14, 4.74, 31.55], [-2.94, 6.8, 29.87], [1.48, 4.24, 29.87], [-0.75, 1.69, 28.31], [0.38, 7.45, 28.32], [4.8, 3.6, 28.31], [2.52, 1.69, 28.36], [-1.26, 4.62, 28.36], [3.17, 6.43, 28.36], [1.48, 4.25, 26.81], [-2.95, 6.8, 26.81], [3.6, 1.7, 25.35], [-1.8, 3.68, 25.35], [2.62, 7.36, 25.35], [0.45, 1.7, 25.36], [-0.21, 6.41, 25.37], [4.2, 4.63, 25.36], [-2.95, 6.8, 23.42], [1.48, 4.25, 23.45], [-0.56, 1.7, 22.55], [0.28, 7.29, 22.56], [4.7, 3.76, 22.55], [2.68, 1.71, 22.45], [-1.32, 4.48, 22.46], [3.07, 6.56, 22.45]], "relaxed_positions_A": [[-0.0, 0.0, 7.43], [-0.0, 1.7, 8.32], [1.47, 0.85, 10.67], [0.0, 0.0, 11.93], [0.0, 1.7, 13.23], [1.48, 0.85, 15.46], [0.01, 0.04, 16.76], [-0.01, 1.71, 18.19], [1.61, 0.71, 20.33], [-1.48, 2.56, 7.43], [-1.48, 4.26, 8.32], [0.0, 3.4, 10.67], [-1.47, 2.55, 11.93], [-1.47, 4.26, 13.23], [0.01, 3.4, 15.45], [-1.44, 2.54, 16.75], [-1.46, 4.27, 17.98], [0.03, 3.7, 20.29], [-2.95, 5.11, 7.43], [-2.95, 6.81, 8.32], [-1.47, 5.96, 10.67], [-2.95, 5.11, 11.93], [-2.95, 6.81, 13.23], [-1.47, 5.95, 15.46], [5.86, 5.09, 16.76], [-2.95, 6.81, 17.99], [-1.65, 5.92, 20.34], [2.95, 0.0, 7.43], [2.95, 1.7, 8.32], [4.42, 0.85, 10.67], [2.95, 0.0, 11.93], [2.95, 1.7, 13.23], [4.43, 0.85, 15.46], [-1.44, 7.64, 16.76], [2.93, 1.7, 17.99], [4.38, 1.19, 20.19], [1.47, 2.56, 7.43], [1.47, 4.26, 8.32], [2.95, 3.4, 10.67], [1.47, 2.55, 11.93], [1.47, 4.26, 13.23], [2.95, 3.4, 15.45], [1.44, 2.53, 16.75], [1.47, 4.25, 17.97], [2.68, 3.28, 20.3], [-0.0, 5.11, 7.43], [-0.0, 6.81, 8.32], [1.47, 5.96, 10.67], [0.0, 5.11, 11.93], [0.0, 6.81, 13.23], [1.48, 5.95, 15.45], [0.01, 5.15, 16.75], [0.02, 6.82, 18.2], [1.72, 5.78, 20.3], [5.89, 0.0, 7.43], [5.9, 1.7, 8.32], [7.37, 0.85, 10.67], [5.9, 0.0, 11.93], [5.9, 1.7, 13.23], [7.38, 0.85, 15.46], [1.45, 7.63, 16.75], [5.9, 1.7, 17.97], [7.11, 0.63, 20.18], [4.42, 2.56, 7.43], [4.42, 4.26, 8.32], [5.9, 3.4, 10.67], [4.42, 2.55, 11.93], [4.42, 4.26, 13.23], [5.9, 3.4, 15.46], [4.42, 2.58, 16.75], [4.42, 4.23, 18.19], [6.22, 3.29, 20.18], [2.95, 5.11, 7.43], [2.95, 6.81, 8.32], [4.42, 5.96, 10.67], [2.95, 5.11, 11.93], [2.95, 6.81, 13.23], [4.43, 5.95, 15.46], [2.99, 5.08, 16.75], [2.96, 6.79, 17.98], [4.49, 6.13, 20.34], [1.48, 4.26, 32.96], [-2.94, 6.8, 32.96], [3.68, 1.7, 31.31], [-1.82, 3.63, 31.31], [2.6, 7.43, 31.3], [0.58, 1.69, 31.63], [-0.27, 6.31, 31.62], [4.15, 4.74, 31.62], [-2.93, 6.8, 29.95], [1.49, 4.24, 29.95], [-0.74, 1.69, 28.39], [0.39, 7.45, 28.39], [4.81, 3.6, 28.39], [2.53, 1.69, 28.43], [-1.25, 4.62, 28.44], [3.18, 6.43, 28.44], [1.49, 4.25, 26.89], [-2.94, 6.8, 26.89], [3.64, 1.69, 25.4], [-1.8, 3.67, 25.41], [2.62, 7.39, 25.41], [0.5, 1.72, 25.42], [-0.21, 6.38, 25.42], [4.18, 4.66, 25.43], [-2.94, 6.81, 23.4], [1.48, 4.24, 23.52], [-0.66, 1.69, 22.66], [0.33, 7.38, 22.67], [4.78, 3.67, 22.67], [2.66, 1.74, 22.48], [-1.27, 4.49, 22.47], [3.06, 6.51, 22.48]], "largest_force_eV_per_A": 0.049}, "run_times": ["structure search with the learned potential PET-MAD and D3 (113 atoms): 225 s on 16 vCPUs (AMD EPYC).", "r²SCAN+rVV10 relaxation of a slab in our DFT code, 7 runs (32 to 113 atoms): 46 to 294 s each on 16 vCPUs (AMD EPYC, Intel Xeon).", "r²SCAN+rVV10 single point of a slab in our DFT code, 7 runs (32 to 113 atoms): 31 to 209 s each on 16 vCPUs (AMD EPYC)."]}